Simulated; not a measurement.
{"formula": "ZnSb", "space_group": "Pbca", "property": "relaxed structure and ground state", "method": {"name": "SCAN", "program": "VASP 6.6.1", "in_general": "The crystal is relaxed with density functional theory in VASP, a plane-wave PAW code, using SCAN, a meta-GGA functional, with spin. DFT starts from a learned potential's guess (PET-MAD or PET-OMat) where that lies near the starting structure, and from the starting structure too where the guess goes far. A few collinear magnetic orders are tried wherever a moment survives, and the relaxation keeps the starting symmetry unless such an order lowers it. All this is at 0 K, for perfectly ordered crystals, without zero-point energy, spin–orbit coupling, a Hubbard U or long-range dispersion forces. VASP gives the energies, forces and stresses, and our own optimiser moves the atoms and the cell, with the stress corrected for the finite cutoff."}, "structure": {"cell": {"a": 6.158, "b": 7.679, "c": 8.09}, "sites": [["Zn", "8c", 0.0372, 0.1029, 0.1263], ["Sb", "8c", 0.1424, 0.584, 0.8903]], "relaxed_in": "SCAN", "starting_structure": "a measured one from the Crystallography Open Database", "before_relaxation": {"space_group": "Pbca", "cell": {"a": 6.218, "b": 7.741, "c": 8.115}, "sites": [["Zn", "8c", 0.0461, 0.1115, 0.1327], ["Sb", "8c", 0.142, 0.5841, 0.8917]]}}, "values": {"volume_Å3_per_atom": 23.91, "density_g_per_cm3": 6.5, "formation_energy_eV_per_atom": -0.016, "band_gap_eV": 0.06, "least_direct_gap_eV": 0.36, "magnetic_order": "none"}, "measured": ["Measured at an unlisted temperature: a = 6.218 Å, b = 7.741 Å and c = 8.115 Å (Wyckoff, Crystal Structures, volume 1, 1963; COD 9008882). The relaxed volume is 2.1% smaller. In the measured cell, the relaxed fractional coordinates put every atom within 0.11 Å of its measured place."], "notes_on_the_results": {"notes": ["Relaxed ZnSb: space group Pbca, 16 atoms in the primitive cell, 23.91 Å³ per atom, 6.50 g/cm³", "Neighbours: Zn has 1 Zn at 2.62 Å and 4 Sb (2 at 2.65, 1 at 2.75 and 1 at 2.83 Å). Sb has 4 Zn (2 at 2.65, 1 at 2.75 and 1 at 2.83 Å) and 1 Sb at 2.81 Å.", "Formation energy: −0.016 eV per atom, from hcp Zn (space group P6_3/mmc) and rhombohedral Sb (space group R-3m).", "Magnetism: no moments survive from a start with parallel spins.", "Band gap (SCAN): 0.06 eV, indirect, from a point near k = (0.43, 0, 0) to a point near k = (0, 0, 0.4). The least direct gap is 0.36 eV, at a point near k = (0.46, 0, 0). Here k is in the reciprocal axes of the conventional cell."]}, "run_times": {"this_calculation": ["VASP, SCAN single point, 3 runs (16 atoms): from 4.8 min (3×3×3 k-mesh, spin-polarised, light settings) to 7.7 min (64 k-points) on 16 vCPUs, summing to 20 min.", "The learned potential PET-OMat, finite-difference Hessian to precondition DFT's relaxation, 2 runs (16 atoms): 9 to 10 s each on 4 vCPUs.", "VASP, SCAN relaxation, 2 runs (16 atoms): 20 min (54 k-points, 4 steps) and 23 min (24 k-points, 6 steps) on 16 vCPUs (AMD EPYC).", "VASP, SCAN single point with band energies (16 atoms, 54 k-points, bands at 163 k-points): 50 min on 16 vCPUs (AMD EPYC).", "Together these used 30 vCPU-hours."]}}